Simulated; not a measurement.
{"formula": "SrZnOTe", "space_group": "P2_12_12_1", "property": "spin–orbit splittings at the band edges", "method": {"name": "r²SCAN with spin–orbit coupling", "program": "dft", "known_error": "In our tests on 11 semiconductors with no atom heavier than tellurium, r²SCAN's split-off energies were typically 5% under the measured ones (in Carrier and Wei, arXiv:cond-mat/0403409), while its gaps are usually too narrow, and its spin splittings have had only one test against measurement (Sakano et al., arXiv:1205.3005)."}, "notes": ["The bands, and so the gap, were made self-consistent with spin–orbit coupling, with no atom moved.", "The remaining notes are on the crystal's structure and ground state.", "The gap in r²SCAN is typically 20 to 30% too narrow, by our tests.", "With spin–orbit coupling a gap in r²SCAN is usually too narrow, so it needn't be nearer the real one than the gap without."], "caution": "Some of these results are doubtful; see the notes after them.", "values": {"r²SCAN_gap_without_the_coupling_eV": 2.52, "r²SCAN_gap_with_the_coupling_eV": 2.38, "valence_top_at": "Γ", "conduction_bottom_at": "Γ", "valence_spin_splitting_meV": 0, "valence_spin_splitting_coefficient_α_eV_Å": "under 0.05", "conduction_spin_splitting_meV": 0, "conduction_spin_splitting_coefficient_α_eV_Å": "under 0.05"}, "structure": {"cell": {"a": 6.244, "b": 7.446, "c": 7.952}, "sites": [["Sr", "4a", 0.0867, -0.0051, 0.3039], ["Zn", "4a", 0.0966, 0.314, 0.5937], ["O", "4a", 0.1051, 0.7645, 0.089], ["Te", "4a", 0.0914, 0.6729, 0.6324]], "relaxed_in": "r²SCAN", "starting_structure": "a calculated one from the Open Quantum Materials Database"}, "ground_state": {"method": "r²SCAN", "program": "dft", "energy_above_hull_meV_per_atom": 65, "magnetic_order": "none"}, "notes_on_the_results": {"notes": ["Without the coupling, the valence edge at Γ has three levels within 246 meV. With it, the second pair of levels there lies 163 meV lower than the first, and the third 482 meV lower. The closest fit to one threefold level has a split-off energy of 362 meV. That doesn't count as a value, since without the coupling another level lies only 140 meV beyond them, and may be among those pairs.", "Without the coupling, the conduction edge isn't a threefold level that lies clear of the other bands, so it gets no split-off energy.", "Spins at the valence edge: the band's two branches lie within 1 meV of each other. Near Γ they have no splitting that is linear in k, or one with a coefficient under 0.05 eV Å. The fit gives about 0.032, which is too small to be resolved here.", "Spins at the conduction edge: the band's two branches lie within 1 meV of each other. Near Γ they have no splitting that is linear in k, or one with a coefficient under 0.05 eV Å. The fit gives about 0.038, which is too small to be resolved here.", "The remaining notes are on the crystal's structure and ground state.", "Another structure of this formula, one from OQMD in space group P6_3mc, lies 53 meV per atom below the crystal."]}, "run_times": {"this_property": ["r²SCAN+SOC single point with band energies (16 atoms, 36 k-points, with a search for the band edges over many further k-points): 2.9 min on 16 vCPUs (Intel Xeon)."]}}